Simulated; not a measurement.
{"material": "amorphous Al₅₆Hf₄₄ oxynitride with 13% N", "nominal_atomic_percent": {"Al": 21.41, "Hf": 16.83, "N": 8.03, "O": 53.73}, "how_its_cells_were_made": "The learned potential PET-MAD-S 1.6 cooled 6 melts of about 101 atoms (starting temperature 3900 to 4400 K) at 87 to 97 K/ps, with its pressure corrected to DFT's, to 45% of their starting temperature, and then to 300 K in a few ps. VASP, in r²SCAN+rVV10 without spin, then relaxed each glass's atoms and volume at 0 K. Springs kept the hot anions from pairing. So fast a quench leaves more disorder than a real glass has, and the composition may really crystallise or unmix.", "cell": "Number 6 of 6. One cell's values scatter about the glass's.", "atoms_in_the_cell": {"Al": 22, "Hf": 17, "N": 8, "O": 55}, "structure": {"method": "A learned potential's quench, last relaxed in r²SCAN+rVV10 by our DFT code.", "cubic_cell_side_angstrom": 10.618, "positions_angstrom": {"Al": [[3.19, 6.96, 4.52], [1.08, 6.52, 9.77], [0.67, 8.06, 3.38], [9.07, 1.24, 9.85], [9.99, 7.4, 1.12], [6.29, 0.62, 8.19], [10.03, 9.06, 8.71], [0.81, 0.83, 8.78], [9.54, 3.94, 0.6], [2.08, 3.7, 7.84], [7.24, 8.38, 7.11], [10.15, 5.15, 3.44], [8.55, 9.16, 2.73], [2.33, 1.75, 6.02], [4.57, 4.24, 5.74], [7.3, 3.95, 2.77], [3.32, 5.0, 9.71], [8.22, 1.27, 2.08], [3.1, 7.27, 1.7], [6.38, 4.22, 10.37], [3.09, 6.62, 7.17], [7.73, 9.59, 10.53]], "Hf": [[0.17, 6.13, 6.7], [6.01, 9.39, 4.76], [7.65, 5.62, 5.69], [6.88, 2.37, 5.55], [4.01, 1.76, 10.29], [9.77, 10.21, 5.78], [5.36, 7.3, 9.63], [4.1, 9.59, 7.41], [6.6, 6.55, 2.05], [2.63, 9.99, 4.3], [5.13, 9.48, 1.52], [0.76, 1.83, 3.45], [2.16, 4.36, 1.99], [4.57, 1.72, 3.21], [9.93, 2.59, 6.61], [1.33, 9.92, 0.73], [8.51, 6.27, 9.3]], "N": [[7.57, 10.23, 1.61], [2.83, 1.59, 4.21], [2.46, 8.14, 3.23], [6.09, 9.77, 6.98], [10.29, 10.47, 10.05], [0.45, 1.42, 5.41], [2.11, 5.57, 8.4], [3.86, 7.8, 8.32]], "O": [[1.56, 2.0, 7.67], [4.01, 5.91, 5.79], [8.86, 5.68, 7.38], [4.07, 8.57, 5.36], [5.17, 3.27, 4.4], [8.17, 4.34, 9.96], [10.29, 8.95, 2.15], [5.71, 2.66, 10.03], [0.36, 10.14, 7.57], [4.8, 0.81, 1.26], [0.04, 7.31, 8.45], [2.16, 0.64, 10.02], [6.25, 4.51, 1.5], [6.06, 9.06, 10.32], [4.44, 10.17, 3.36], [5.96, 0.78, 4.7], [1.83, 6.97, 5.88], [0.56, 9.2, 4.72], [8.81, 2.22, 0.66], [8.98, 4.41, 2.29], [6.23, 4.45, 6.34], [0.59, 4.21, 6.79], [7.05, 5.42, 3.74], [6.06, 8.28, 3.02], [3.25, 9.0, 0.83], [7.03, 6.43, 0.07], [8.59, 3.63, 5.41], [2.94, 3.34, 9.45], [3.46, 2.95, 1.67], [8.41, 7.44, 2.08], [7.64, 0.31, 9.31], [4.82, 7.17, 1.13], [0.86, 3.94, 3.56], [2.49, 5.87, 0.45], [8.9, 8.9, 7.25], [8.88, 8.25, 10.09], [7.12, 2.28, 3.01], [10.13, 5.86, 10.61], [6.27, 2.07, 7.31], [5.02, 5.25, 9.62], [6.91, 7.2, 8.33], [4.6, 0.41, 8.82], [8.52, 1.14, 6.18], [9.89, 2.11, 8.6], [0.27, 6.49, 2.54], [2.85, 0.04, 6.29], [1.6, 0.2, 2.48], [3.24, 3.34, 6.5], [0.64, 3.64, 0.91], [8.25, 9.49, 4.44], [3.26, 5.8, 3.04], [9.76, 6.04, 4.93], [0.93, 7.94, 0.22], [6.92, 7.5, 5.64], [9.64, 1.06, 3.06]]}}, "density": {"method": "The volume that VASP's r²SCAN+rVV10 gave after the learned potential's quench.", "known_error": "It was 4% from the measured density (root mean square) in 45 oxide glasses and dense films.", "g_per_cm3": 6.41}, "thermal_conductivity": {"method": "Calculated by the harmonic theory of Allen and Feldman, in r²SCAN+rVV10 without spin, by our plane-wave PAW DFT code. That relaxed the cell's atoms again at its volume, to 0.003 eV/Å, and found its force constants by perturbation theory, at 500 eV and Γ. They were interpolated to 4×4×4 wavevectors, with the long-ranged forces of the Born charges. A mode's diffusivity sums its couplings to the others by the heat flux, and we gave that sum's delta function a Gaussian's standard deviation of 1.3 meV, which is four spacings of the lower half of the modes. The modes have Bose–Einstein statistics, and the structure is frozen at every temperature. Anharmonicity, the long free paths of sound waves, any electrons' heat and a film's interfaces are left out.", "known_error": "It usually reads low, and it failed its check on films. For about 55 bulk oxide glasses at room temperature, it gave a median 0.8 of the measured value, and 0.65 to 1.1 for eight in ten. About a quarter of those were measured as diffusivities, which we multiplied by our own heat capacities. For 19 oxide and nitride films the median was 0.8 too, but that range was 0.5 to 1.6, and it predicted the changes between one laboratory's films no better than assuming none. In–Zn and In–Ga–Zn oxides read 0.45 to 0.75, and no oxide of Hf or Zr could be checked. Other temperatures are nearly unchecked, and the cold values can be much lower still, as Si₃N₄'s was at 100 K.", "at_300_k_w_per_m_k": 0.871, "along_x_y_and_z_at_300_k_w_per_m_k": [0.826, 0.912, 0.875], "by_temperature_w_per_m_k": {"100 K": 0.357, "150 K": 0.534, "200 K": 0.677, "250 K": 0.788, "300 K": 0.871, "400 K": 0.979, "500 K": 1.04, "600 K": 1.08}}, "dielectric_response": {"method": "Perturbation theory in r²SCAN+rVV10 by our DFT code, on a shifted 2×2×2 mesh, with the ions' part from the harmonic modes at Γ. One soft mode can dominate that part in a cell.", "known_error": "These weren't themselves checked against measurements. In 356 oxide cells both constants were a median 2% above those of a method in VASP, whose static constant erred by about 25% against measured oxides. That one was 1.6 to 1.8 times too high for five of nine films with much La or Zr, and only 0.4 to 0.6 of the four highest measured constants, those of Nb₂O₅, SrTa₂O₆, LaLuO₃ and a bismuth borate.", "electronic_dielectric_constant": 3.8, "static_dielectric_constant": 13.1, "mean_born_charges_e": {"Al": 2.86, "Hf": 4.69, "N": -2.57, "O": -2.22}}, "run_times": ["r²SCAN+rVV10 relaxation, perturbation theory with a field and Allen–Feldman sums in our DFT code (102 atoms): 577 s on 16 vCPUs (AMD EPYC)."]}